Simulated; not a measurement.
{"formula": "C4H9NO3", "space_group": "P2_12_12_1", "property": "effective masses", "method": {"name": "r²SCAN+rVV10 without spin–orbit coupling or phonons, as the bare bands' conductivity masses, averaged over each edge's carriers at 300 K", "program": "The DFT code and BoltzTraP2 26.3.1", "known_error": "We have no test on crystals of molecules or on bands as narrow as its electrons', whose masses depend strongly on the functional, and whose real carriers often hop as small polarons."}, "notes": ["A carrier's mass is the harmonic mean over directions.", "The distance to the next band is the least at one k-point, among the states within 0.1 eV of the edge.", "Coordinates of k are in the reciprocal axes of the conventional cell.", "The remaining notes are on the crystal's structure and ground state.", "In a crystal of molecules, the gap in r²SCAN+rVV10 was typically 35 to 45% narrower than by G₀W₀ in our tests."], "structure": {"cell": {"a": 5.068, "b": 7.479, "c": 13.552}, "sites": [["C", "4a", 0.0567, 0.0792, 0.2492], ["C", "4a", 0.0795, 0.4174, 0.4548], ["C", "4a", 0.1497, 0.1532, 0.1499], ["C", "4a", 0.1786, 0.0084, 0.0709], ["H", "4a", 0.0398, 0.3264, 0.7964], ["H", "4a", 0.0085, 0.2514, 0.1232], ["H", "4a", 0.0089, 0.73, 0.5936], ["H", "4a", 0.0474, 0.3297, 0.5181], ["H", "4a", 0.128, 0.6296, 0.6936], ["H", "4a", 0.154, 0.3369, 0.3938], ["H", "4a", 0.1773, 0.091, 0.5973], ["H", "4a", 0.2285, 0.5163, 0.4754], ["H", "4a", 0.2033, 0.9791, 0.4293], ["O", "4a", 0.1876, 0.5553, 0.2411], ["O", "4a", 0.2171, 0.8995, 0.4877], ["O", "4a", 0.2321, 0.0466, 0.3118], ["N", "4a", 0.0937, 0.7532, 0.6614]], "relaxed_in": "r²SCAN+rVV10", "starting_structure": "a measured one from the Crystallography Open Database"}, "values": {"electron_mass_mₑ": 16, "electron_masses_by_direction_mₑ": {"along b": 12, "along c": 20, "along a": 20}, "electron_density_of_states_mass_mₑ": 17, "effective_density_of_conduction_states_at_300_K_per_cm3": 1.8e+21, "conduction_bottom_at": "near k = (0.21, 0.06, 0)", "distance_to_the_next_conduction_band_eV": 0.0, "hole_mass_mₑ": 2.9, "hole_masses_by_direction_mₑ": {"along c": 1.5, "along a": 2.8, "along b": 38}, "hole_density_of_states_mass_mₑ": 5.0, "effective_density_of_valence_states_at_300_K_per_cm3": 2.8e+20, "valence_top_at": "Γ", "distance_to_the_next_valence_band_eV": 0.0}, "ground_state": {"method": "r²SCAN+rVV10", "program": "dft", "energy_above_hull_meV_per_atom": 108, "magnetic_order": "none"}, "run_times": {"this_property": ["r²SCAN+rVV10 single point with band energies, 6 runs (68 atoms, 24 k-points): from 10 s (bands at 2 k-points) to 2.5 min (bands at 320 k-points) on 16 vCPUs, summing to 8.0 min.", "BoltzTraP2, band interpolation and Boltzmann transport (68 atoms, 12 bands, 381 irreducible k-points): 4 s on 4 vCPUs (Intel Xeon).", "Together these used 2.1 vCPU-hours."]}}